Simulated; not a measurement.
{"formula": "Tl(H2S)(SH)", "space_group": "P-1", "property": "refractive index and optical absorption", "method": {"name": "r²SCAN+rVV10 by independent particles, moved to HSE06's gap, without excitons, local fields, phonons or spin–orbit coupling", "program": "dft", "known_error": "In our tests on 54 crystals with direct gaps over 1.2 eV, it missed the refractive index measured below the gap by 3% on average, while Abbe numbers were about a quarter too high, and absorption near the edge was often only half the measured."}, "notes": ["Local fields would lower the index and the absorption most for light polarised perpendicular to its chains. If p, d or f levels of Tl form a band edge, spin–orbit coupling mixes them, which can brighten a weak or forbidden transition, though not one that parity forbids, and can shrink the spread between polarisations.", "The onsets share the error of HSE06's gap. In our tests on 150 semiconductors to which it gave 1 to 4 eV, HSE06 missed the measured gap by 0.3 eV on average, and was up to about 1 eV too narrow in ionic ones.", "Coordinates of k are in the reciprocal axes of the conventional cell.", "The remaining notes are on the crystal's structure and ground state.", "The gap in r²SCAN+rVV10 is typically 20 to 30% too narrow, by our tests.", "With spin–orbit coupling a gap in r²SCAN+rVV10 is usually too narrow, so it needn't be nearer the real one than the gap without."], "caution": "Some of these results are doubtful; see the notes after them.", "values": {"refractive_index_at_long_wavelengths": 2.18, "electronic_permittivity": 4.76, "refractive_index_at_589_nm": 2.31, "refractive_index_at_589_nm_by_polarisation": {"at 35° from b": 2.12, "at 52° from a": 2.26, "at 30° from c": 2.53}, "birefringence_at_long_wavelengths": 0.314, "birefringence_at_589_nm": 0.414, "abbe_number": 11, "onset_of_direct_absorption_at_1_per_μm_eV": 3.06, "onset_above_band_gap_eV": 0.1, "onset_of_direct_absorption_at_10_per_μm_eV": 3.77, "direct_absorption_at_589_nm_per_μm": 0, "efficiency_of_an_ideal_solar_cell_0.5_μm_thick_by_direct_absorption_percent": 3.8}, "structure": {"cell": {"a": 5.071, "b": 6.614, "c": 7.653, "alpha": 66.8, "beta": 74.58, "gamma": 69.14}, "sites": [["Tl", "2i", -0.0041, 0.1452, 0.2125], ["H", "2i", 0.2373, 0.4832, 0.4995], ["H", "2i", 0.3551, 0.5678, 0.1407], ["H", "2i", 0.4311, 0.238, 0.7119], ["S", "2i", 0.3458, 0.2537, 0.5481], ["S", "2i", 0.3945, 0.7774, 0.047]], "relaxed_in": "r²SCAN+rVV10", "starting_structure": "a calculated one from the Alexandria database"}, "ground_state": {"method": "r²SCAN+rVV10", "program": "dft", "energy_above_hull_meV_per_atom": 29, "magnetic_order": "none"}, "notes_on_the_results": {"notes": ["Every transition is moved up by 0.48 eV, which makes the least direct gap 3.02 eV, as in HSE06. The band gap in HSE06 is 2.96 eV, and without phonons nothing is absorbed between the two.", "The transition across r²SCAN+rVV10's least direct gap, at a point near k = (0.06, 0.16, 0.27), is weak: its Kane energy 2|p|²/m is 0.57 eV, as a mean over polarisations. The first transition at that point whose mean Kane energy is 1 eV or more lies 1.15 eV higher.", "Some polarisation reaches 1 per μm at 3.02 eV, and at 3.75 eV all of them do, a spread of 0.73 eV. The first polarisation lies nearly perpendicular to the ab plane and the last at 21° from b, 74° apart.", "Up to 10 eV, the mean ε₂, smoothed by 0.1 eV, has a peak of 7.4 at 5.1 eV.", "Sunlight (AM1.5G) offers 2.1 mA/cm² above the band gap of 2.96 eV, of which a film 500 nm thick on a mirror, with no reflection at its front, absorbs 1.5 by direct transitions. With only the radiative loss of a perfect absorber with that gap, a film's efficiency would be 3.8%.", "Spin–orbit coupling, which is left out, narrows the least direct gap by 0.14 eV, and may move the onsets by as much."]}, "run_times": {"this_property": ["HSE06 single point with band energies (12 atoms, 60 k-points, bands at 9 k-points): 17 s on 16 vCPUs (Intel Xeon).", "r²SCAN+rVV10 single point with independent-particle optics (12 atoms, 90 k-points, 72 bands, k·p interpolation between the k-points): 24 s on 16 vCPUs (Intel Xeon).", "r²SCAN+rVV10 single point with independent-particle optics (12 atoms, 90 k-points, 1 k-point for the optics, 22 empty bands): 7 s on 16 vCPUs (AMD EPYC).", "Together these used 13 vCPU-minutes."]}}